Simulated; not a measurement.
{"what": "The passage of one Mo atom through monolayer h-BN with no defect, at 4% biaxial tension.", "series": ["Metals through monolayer h-BN with no defect, at 4% biaxial tension (the metal changes)", "Mo through monolayer h-BN with no defect, under biaxial tension (the strain changes)"], "method": "Plane-wave PAW DFT in our DFT code, with a smooth cutoff about 510 eV, Gaussian smearing of 0.01 eV, a dipole correction and a search for lower electronic states at each minimum and top. Structures, and every value that names no other method, are from r²SCAN+rVV10 on Γ alone, at its own lattice constant. The values of HSE06+rVV10, rev-vdW-DF2, RPBE are single points at those structures, and not their own minima or saddles. HSE06's rVV10 has our DFT code's own fitted damping. RPBE has no dispersion. The periodic cell is neutral, with one guest, and the sheet free-standing, with no substrate, metal film or field. Energies are static, with no zero-point or thermal terms, and with collinear spin and no spin–orbit coupling.", "search": "The learned potential PET-MAD-S 1.6 proposed the structures: it dropped the atom on up to ten spots of each face (or of one, where they're alike) and put it at 16 random places in the sheet, all within 2.3 Å of the cell's middle, and relaxed 3 ways through, of which 1 had its minima relaxed in DFT. The minima and tops given here were then relaxed in r²SCAN+rVV10, with every atom free and the cell fixed, the tops by a climbing elastic band. The atom was also dropped on any of the usual sites that those lacked in r²SCAN+rVV10 itself. The path is the lowest over all those hops, which may be joined through copies by symmetry. Hops that looked far lower than the highest weren't climbed. No path was tried on which the atom stays behind in place of one of the sheet's, so a lower route may exist.", "lab_check": "The barriers are unchecked, as we found no measured one for a metal's passage through a known opening. Against related measurements, mostly on supported sheets or bulk crystals, r²SCAN+rVV10 missed two of our marks. Taking a top under the free atom's energy plus 0.3 eV as passable, it gave 4 of 5 reported outcomes (3 of them inferred with DFT's help), but not the only one that was blocked, Au at bilayer silica. For K on graphene it gave a binding 46% (0.46 eV) stronger, and a height just over 7% lower, than those on graphite, against marks of 25% and 7%. It met our marks on 6 bond lengths in graphene's holes (1.2% off on average; 4 are EXAFS fits of N-doped carbon powders) and on adatoms' sites and magnetism (5 of 6 right, but not Co's site).", "known_errors": "The search can miss a lower path or minimum. A second one, with other random starts and twice the effort, moved 5 of 58 random cases' barriers by over 0.1 eV: one down by 0.4 eV (53%), and four up by 8 to 14%. Another learned potential led DFT to a barrier over 0.1 eV lower in 2 of 27 (by 4 to 5%), and to such a deeper minimum in 1 of 28 (by 7% of its binding). Cells about twice as large moved 10 barriers by 0.05 eV on average (1.5% of their mean, but 45% of the smallest), and their binding energies by up to 7%, though the cases that depend most on the k-mesh weren't among them. In 4 cases VASP, on the same structures, differed by up to 0.02 eV in the barrier (at most 8%) and up to 0.13 eV in the binding energy (29% of that one).", "definitions": "A minimum counts if the guest has pulled none of the sheet's atoms from its place, or else only where no other was found. A landing is the lowest such one that an atom dropped from that side relaxed into, which can lie within the sheet, or at which the proposed paths stopped at over 0.5 Å from the middle on that side, if the way from there has the same top. A barrier is the path's top over that landing, so it leaves out the energy to get away again afterwards. The binding energy is the free atom's and the empty sheet's, less that of the deepest minimum that counts, which needn't lie on the path. A height is over the sheet's middle plane, as that lies about the atom. The solid metal is bcc Mo.", "empty_sheet": {"cell": "B36N36", "unstrained_lattice_constant_A": 2.499, "faces_are_alike": true, "widest_straight_channel_radius_to_the_nuclei_A": 1.5, "buckling_A": 0.0, "cell_moment_muB": {"r²SCAN+rVV10": 0.0, "HSE06+rVV10": 0.0, "rev-vdW-DF2": 0.0, "RPBE": 0.0}, "highest_filled_and_lowest_empty_level_from_the_upper_vacuum_eV": {"r²SCAN+rVV10": [-6.19, -1.14], "HSE06+rVV10": [-6.73, -1.08]}}, "free_atom_moment_muB": {"r²SCAN+rVV10": 6.0, "HSE06+rVV10": 6.0, "rev-vdW-DF2": 6.0, "RPBE": 6.0}, "outcome": "In r²SCAN+rVV10 the cell's moment is 6 μB at the upper landing and 0 at the top, so the barrier assumes that the spin changes freely on the way.", "energies": {"barrier_from_above_eV": {"r²SCAN+rVV10": 4.67, "HSE06+rVV10": 4.77, "rev-vdW-DF2": 3.76, "RPBE": 4.41}, "binding_energy_eV": {"r²SCAN+rVV10": 0.27, "HSE06+rVV10": 0.25, "rev-vdW-DF2": 0.28, "RPBE": -0.12}, "top_over_the_free_atom_eV": {"r²SCAN+rVV10": 4.4, "HSE06+rVV10": 4.52, "rev-vdW-DF2": 3.47, "RPBE": 4.54}, "deepest_minimum_over_the_solid_metal_eV": {"r²SCAN+rVV10": 5.72}, "top_over_the_solid_metal_eV": {"r²SCAN+rVV10": 10.39}}, "agreement": {"barrier_from_above": "The 4 functionals span 1.01 eV (22% of r²SCAN+rVV10's value), and agree on the sign.", "binding_energy": "The 4 functionals span 0.40 eV (148% of r²SCAN+rVV10's value), and differ in sign.", "top_over_the_free_atom": "The 4 functionals span 1.07 eV (24% of r²SCAN+rVV10's value), and agree on the sign."}, "rates": {"about": "log₁₀ of the passages a second of an atom at the upper landing, by Arrhenius's law with an assumed, and not calculated, attempt frequency of 10¹³ per second. It leaves out getting away on the far side, and the atom's leaving by easier ways.", "at_100_C": {"r²SCAN+rVV10": -50.1, "HSE06+rVV10": -51.4, "rev-vdW-DF2": -37.8, "RPBE": -46.6, "spread_in_decades": 13.6}, "at_400_C": {"r²SCAN+rVV10": -22.0, "HSE06+rVV10": -22.7, "rev-vdW-DF2": -15.2, "RPBE": -20.0, "spread_in_decades": 7.6}}, "landing_from_above": {"height_A": 2.88, "nearest_neighbours_A": {"N": [2.89], "B": [3.19]}, "guest_hirshfeld_moment_muB": 5.66, "guest_bader_charge_e": 0.07, "largest_move_of_a_sheet_atom_A": 0.01, "cell_moment_muB": {"r²SCAN+rVV10": 6.0, "HSE06+rVV10": 6.0, "rev-vdW-DF2": 6.0, "RPBE": 6.0}, "highest_filled_and_lowest_empty_level_from_the_upper_vacuum_eV": {"r²SCAN+rVV10": [-4.26, -1.53], "HSE06+rVV10": [-4.41, -1.8]}}, "top_of_the_path": {"height_A": -0.48, "nearest_neighbours_A": {"N": [1.94, 2.09, 2.39], "B": [1.98, 2.07, 2.38]}, "guest_hirshfeld_moment_muB": 0.05, "guest_bader_charge_e": 1.03, "sheet_bonds_opened": ["B–N from 1.50 to 3.36 Å", "B–N from 1.50 to 2.91 Å"], "largest_move_of_a_sheet_atom_A": 1.88, "cell_moment_muB": {"r²SCAN+rVV10": 0.0, "HSE06+rVV10": 0.0, "rev-vdW-DF2": 0.0, "RPBE": 0.0}, "highest_filled_and_lowest_empty_level_from_the_upper_vacuum_eV": {"r²SCAN+rVV10": [-4.46, -3.02], "HSE06+rVV10": [-5.0, -2.72]}, "energy_of_bending_the_sheet_alone_eV": 10.99}, "path": {"about": "From above to below, in r²SCAN+rVV10. Energies count from the landing from above, and the images' include the smearing's entropy.", "steps": [{"minimum_eV": 0.0, "height_A": 2.88, "nearest_neighbours_A": {"N": [2.89], "B": [3.19]}}, {"hop": "climbed", "top_eV": 4.67, "images_height_A": [2.88, 2.65, 1.8, 1.38, 1.01, 0.23, -0.48, -1.03, -1.23], "images_eV": [0.0, 0.03, 1.87, 3.41, 4.37, 4.42, 4.67, 3.23, 2.96], "images_cell_moment_muB": [6.0, 6.0, 4.0, 2.0, 2.0, 0.0, 0.0, 2.0, 2.0]}, {"minimum_eV": 2.96, "height_A": -1.23, "nearest_neighbours_A": {"N": [2.0, 2.01], "B": [2.0, 2.12, 2.46]}}, {"hop": "climbed", "top_eV": 3.11, "images_height_A": [-1.23, -1.41, -1.7, -2.48, -2.89, -2.88], "images_eV": [2.96, 3.11, 2.18, 0.13, 0.01, 0.0], "images_cell_moment_muB": [2.0, 2.0, 2.0, 6.0, 6.0, 6.0]}, {"minimum_eV": 0.0, "height_A": -2.88, "nearest_neighbours_A": {"N": [2.89], "B": [3.19]}}]}, "structures": {"about": "Cartesian positions in Å, from r²SCAN+rVV10, of the guest and of 24 of the sheet's atoms about its way.", "cell": [[15.596, 0.0, 0.0], [-7.798, 13.507, 0.0], [0.0, 0.0, 14.0]], "empty": ["B 0.00 1.50 0.00", "N 1.30 0.75 0.00", "B -1.30 3.75 0.00", "N 0.00 3.00 0.00", "B 2.60 -3.00 0.00", "B 1.30 -0.75 0.00", "N 2.60 -1.50 0.00", "B 2.60 1.50 0.00", "N 3.90 0.75 0.00", "B 1.30 3.75 0.00", "N 2.60 3.00 0.00", "B 3.90 -0.75 0.00", "N -3.90 0.75 0.00", "B -2.60 -3.00 0.00", "N -1.30 -3.75 0.00", "B -3.90 -0.75 0.00", "N -2.60 -1.50 0.00", "B -2.60 1.50 0.00", "N -1.30 0.75 0.00", "N -2.60 3.00 0.00", "B 0.00 -3.00 0.00", "N 1.30 -3.75 0.00", "B -1.30 -0.75 0.00", "N 0.00 -1.50 0.00"], "landing_from_above": ["Mo 1.19 0.81 2.87", "B -0.01 1.50 0.00", "N 1.30 0.75 -0.01", "B -1.30 3.75 0.00", "N 0.00 3.00 -0.01", "B 2.60 -3.00 0.00", "B 1.30 -0.76 0.00", "N 2.60 -1.50 -0.01", "B 2.61 1.50 0.00", "N 3.90 0.75 -0.01", "B 1.30 3.75 0.00", "N 2.60 3.00 -0.01", "B 3.90 -0.75 0.00", "N -3.90 0.75 0.00", "B -2.60 -3.00 0.00", "N -1.30 -3.75 0.00", "B -3.90 -0.75 0.00", "N -2.60 -1.50 0.00", "B -2.60 1.50 0.00", "N -1.30 0.75 -0.01", "N -2.60 3.00 0.00", "B 0.00 -3.00 0.00", "N 1.30 -3.75 0.00", "B -1.30 -0.75 0.00", "N 0.00 -1.50 -0.01"], "top_of_the_path": ["Mo 0.06 0.57 -0.79", "B 0.61 2.30 -1.59", "N 1.77 1.52 -1.52", "B -1.28 3.76 -0.20", "N 0.11 3.19 -0.52", "B 2.59 -3.06 0.05", "B 1.26 -0.96 -0.07", "N 2.59 -1.57 0.00", "B 2.77 1.73 -0.51", "N 3.91 0.78 -0.16", "B 1.40 3.88 -0.10", "N 2.68 3.13 0.00", "B 3.87 -0.74 -0.08", "N -3.97 0.70 0.12", "B -2.67 -3.09 0.14", "N -1.35 -3.83 0.12", "B -3.98 -0.81 0.15", "N -2.72 -1.63 0.20", "B -2.66 1.43 0.14", "N -1.51 0.54 0.35", "N -2.56 2.95 -0.03", "B -0.06 -3.11 0.09", "N 1.27 -3.81 0.07", "B -1.47 -0.91 0.28", "N -0.10 -1.63 0.12"]}, "run_times": ["relaxation with r²SCAN+rVV10 in our DFT code (2 atoms): 4 s on 8 vCPUs (AMD EPYC).", "starting structures, relaxed by the learned potential PET-MAD-S 1.6 (72 atoms): 56 s on 4 vCPUs (AMD EPYC).", "r²SCAN+rVV10 relaxations in our DFT code, with searches for lower electronic states, 8 runs (72 to 73 atoms): 21 to 549 s each on 16 vCPUs (AMD EPYC).", "a search for resting places and paths, by the learned potential PET-MAD-S 1.6 (73 atoms): 1,060 s on 8 vCPUs (AMD EPYC).", "r²SCAN+rVV10 climbing elastic band in our DFT code, with a search for lower electronic states at its top, 2 runs (73 atoms): 788 to 2,176 s each on 16 vCPUs (Intel Xeon).", "single points in our DFT code, with searches for lower electronic states, by r²SCAN+rVV10, rev-vdW-DF2, RPBE, 4 runs (1 to 73 atoms): 44 to 211 s each on 16 vCPUs (AMD EPYC, Intel Xeon).", "HSE06+rVV10 single point in our DFT code, started from r²SCAN+rVV10's, with searches for lower electronic states, 4 runs (1 to 73 atoms): 12 to 27 s each on one H200.", "single points in our DFT code, with searches for lower electronic states, by r²SCAN+rVV10 (72 atoms): 70 s on 16 vCPUs (Intel Xeon).", "r²SCAN+rVV10 relaxation of the solid metal in our DFT code (1 atoms): 9 s on 8 vCPUs (AMD EPYC)."]}